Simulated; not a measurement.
{"formula": "Ba3NiRu2O9", "space_group": "P-3m1", "property": "band gap", "method": {"name": "HSE06, without phonons or spin–orbit coupling", "program": "dft", "known_error": "In our tests on 44 magnetic insulators of 3d metals, HSE06 missed the measured gap, mostly an edge of absorption, by 0.7 eV on average, and was usually too wide."}, "notes": ["Whether the gap is direct is judged in the zone of the magnetic cell, which is twice as large as the crystal's primitive cell and folds its bands.", "An atomic sphere holds only a third to three quarters of a 4d or 5d ion's spin.", "The remaining notes are on the crystal's structure and ground state.", "r²SCAN+U can choose the wrong magnetic order, or give one to a crystal that really has none."], "caution": "Some of these results are doubtful; see the notes after them.", "structure": {"cell": {"a": 5.678, "c": 6.966}, "sites": [["Ba", "1a", 0, 0, 0], ["Ba", "2d", "1/3", "2/3", 0.3369], ["Ni", "1b", 0, 0, 0.5], ["Ru", "2d", "1/3", "2/3", 0.83], ["O", "3e", 0.5, 0, 0], ["O", "6i", 0.1726, 0.8274, 0.6749]], "relaxed_in": "r²SCAN+U (U = 2.4 eV on Ni)", "starting_structure": "a calculated one from the Alexandria database"}, "values": {"band_gap_eV": 2.47, "gap_type": "direct", "least_direct_gap_eV": 2.47, "sizes_of_the_largest_moments_within_atomic_spheres_μB": {"Ni": 1.75, "Ru": 1.55, "O": 0.19}}, "ground_state": {"method": "r²SCAN+U", "program": "dft", "energy_above_hull_meV_per_atom": 11, "band_gap_eV": 1.18, "magnetic_order": "antiferromagnetic"}, "notes_on_the_results": {"notes": ["HSE06 can hold up moments and open a false gap in a compound of a 4d or 5d metal that is really a metal, as many ruthenates and molybdates are.", "The remaining notes are on the crystal's structure and ground state.", "The crystal lies 11 meV per atom above another structure of this formula, one from the Materials Project in space group P6_3/mmc.", "The ground state leaves out spin–orbit coupling, which is strong on Ru, and can change or remove the moments, and with them the order and any gap."]}, "run_times": {"this_property": ["HSE06 single point with band energies (30 atoms, 36 k-points, bands at 3 k-points, spin-polarised): 2.1 min on 16 vCPUs (AMD EPYC)."]}}